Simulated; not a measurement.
{"formula": "KThPt2Sb2", "space_group": "P-3m1", "property": "electric field gradients and quadrupole couplings", "method": {"name": "r²SCAN+rVV10", "program": "dft", "known_error": "These runs use's own PAW data, which differ from the ground state's."}, "notes": ["The gradients are for atoms at rest. Vzz is the tensor's principal value of largest size. A coupling is the size of eQVzz/h, for the isotope's tabulated quadrupole moment Q (Stone, IAEA, INDC(NDS)-0833, 2021).", "Spin–orbit coupling is left out, which can move the gradients at and beside Th, Pt and Sb. In our tests it moved some heavy elements' by next to nothing, and Bi's in Bi₂Se₃ by over half.", "We haven't compared a gradient at Th and Pt with measurement, so the known error doesn't cover it."], "caution": "Some of these results are doubtful; see the notes after them.", "values": {"sites": {"K": {"Vzz_1e21_V_per_m2": -0.42, "asymmetry": 0.0, "isotope": "39K", "quadrupole_coupling_size_MHz": 0.616, "highest_NQR_line_MHz": 0.308}, "Th": {"Vzz_1e21_V_per_m2": -3.91, "asymmetry": 0.0, "isotope": "229Th", "quadrupole_coupling_size_MHz": 294, "highest_NQR_line_MHz": 88.2}, "Pt": {"Vzz_1e21_V_per_m2": 38.0, "asymmetry": 0.0, "Vzz_axis": "along c"}, "Sb": {"Vzz_1e21_V_per_m2": -15.0, "asymmetry": 0.0, "isotope": "121Sb", "quadrupole_coupling_size_MHz": 197, "highest_NQR_line_MHz": 59.2}}}, "structure": {"cell": {"a": 4.432, "c": 9.661}, "sites": [["K", "1a", 0, 0, 0], ["Th", "1b", 0, 0, 0.5], ["Pt", "2d", "1/3", "2/3", 0.3205], ["Sb", "2d", "1/3", "2/3", 0.7452]], "relaxed_in": "r²SCAN+rVV10", "starting_structure": "a calculated one from the Alexandria database"}, "ground_state": {"method": "r²SCAN+rVV10", "program": "dft", "energy_above_hull_meV_per_atom": 5, "magnetic_order": "none"}, "notes_on_the_results": {"notes": ["By Löwdin's projections in the DFT code, Pt's d orbitals hold 9.03 electrons, and dxy + dx²−y² − (dxz + dyz)/2 − dz² is −0.12, with z along the axis of Vzz. These counts move charge from anions to cations, so they compare only between sites with like neighbours, and to about 0.03 electron. A positive imbalance makes Vzz more positive, but uneven p orbitals, which aren't counted, often outweigh it.", "The gradient at Pt is what is left of large parts that cancel.", "At K, Th and Sb, a coarser mesh of k-points may change the gradient by up to a quarter, or by 0.04 × 10²¹ V/m² where it is small."]}, "run_times": {"this_property": ["r²SCAN+rVV10 single point with electric field gradients (6 atoms, 3,087 k-points): 35 s on 4 vCPUs (Intel Xeon).", "r²SCAN+rVV10 single point with electric field gradients on a coarser k-mesh as a check (6 atoms, 1,372 k-points): 54 s on 4 vCPUs (Intel Xeon).", "r²SCAN+rVV10 single point (6 atoms, 605 k-points): 33 s on 4 vCPUs (Intel Xeon).", "Together these used 8.1 vCPU-minutes."]}}